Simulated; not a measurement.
{"formula": "Mn2PdN", "space_group": "R-3m", "property": "electric field gradients and quadrupole couplings", "method": {"name": "r²SCAN", "program": "dft", "known_error": "In our tests on 74 crystals, none a known magnet or with a U, 83 quadrupole couplings lay typically 10% from the measured ones, but small ones can be far off, and in four salts with nearly degenerate d orbitals Fe's Mössbauer splittings were mostly 1.6 to 3 times too large."}, "notes": ["The gradients are for atoms at rest. Vzz is the tensor's principal value of largest size. A coupling is the size of eQVzz/h, for the isotope's tabulated quadrupole moment Q (Stone, IAEA, INDC(NDS)-0833, 2021).", "The gradients are those of the magnetic state, whose order, uneven filling of the orbitals or slight distortion can give a site a gradient or an asymmetry that the structure's symmetry forbids. Where it makes a site's atoms differ, the largest is given. An NQR line leaves out the hyperfine field of that order, which would split it.", "The remaining notes are on the crystal's structure and ground state.", "A non-collinear magnetic order, of which none was calculated, may be lower.", "r²SCAN can give a metal moments that are too large, or that the real one lacks, and can choose the wrong order.", "r²SCAN's large moments on Mn made several metals' volumes over 5% too large in our tests."], "caution": "Some of these results are doubtful; see the notes after them.", "structure": {"cell": {"a": 2.925, "c": 19.773}, "sites": [["Mn", "6c", 0, 0, 0.2257], ["Pd", "3a", 0, 0, 0], ["N", "3b", 0, 0, 0.5]], "relaxed_in": "r²SCAN", "starting_structure": "a calculated one from the Alexandria database"}, "values": {"sites": {"Mn": {"Vzz_1e21_V_per_m2": -1.2, "asymmetry": 0.71, "Vzz_axis": "at 42° to its shortest bond (to N)", "isotope": "55Mn", "quadrupole_coupling_size_MHz": 9.58, "highest_NQR_line_MHz": 2.66}, "Pd": {"Vzz_1e21_V_per_m2": null}, "N": {"Vzz_1e21_V_per_m2": 1.07, "asymmetry": 0.87, "isotope": "14N", "quadrupole_coupling_size_MHz": 0.531, "highest_NQR_line_MHz": 0.514}}}, "ground_state": {"method": "r²SCAN", "program": "dft", "energy_above_hull_meV_per_atom": 71, "magnetic_order": "antiferromagnetic"}, "notes_on_the_results": {"notes": ["In 10²¹ V/m², Vzz comes out as +4.4 (asymmetry 0.04) at Pd. That isn't given as a value, since it's what is left of large parts that cancel, on which our codes have disagreed.", "By Löwdin's projections, Mn's d orbitals hold 5.46 electrons, and dxy + dx²−y² − (dxz + dyz)/2 − dz² is 0.00, with z along the axis of Vzz. These counts move charge from anions to cations, so they compare only between sites with like neighbours, and to about 0.03 electron. A positive imbalance makes Vzz more positive, but uneven p orbitals, which aren't counted, often outweigh it.", "At N, a coarser mesh of k-points may change the gradient by up to a quarter, or by 0.04 × 10²¹ V/m² where it is small.", "Where the asymmetry is near 1, Vzz's sign and axis say little.", "The remaining notes are on the crystal's structure and ground state.", "In its magnetic order, a distortion strains the crystal by up to 0.9% and shifts atoms by up to 0.05 Å, which is averaged out in the structure that is given."]}, "run_times": {"this_property": ["r²SCAN single point with electric field gradients, 2 runs (16 atoms, spin-polarised): 1.8 min (490 k-points) and 3.2 min (1,008 k-points) on 16 vCPUs (Intel Xeon).", "r²SCAN single point (16 atoms, 1,568 k-points, spin-polarised): 5.1 min on 16 vCPUs (Intel Xeon).", "Together these used 2.7 vCPU-hours."]}}